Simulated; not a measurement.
{"formula": "LaNi2In2", "space_group": "C2/m", "property": "plasma frequency and Fermi velocity", "method": {"name": "r²SCAN", "program": "The DFT code and BoltzTraP2 26.3.1", "known_error": "In our tests on 28 metals, its plasma frequencies missed the measured ones by 13% in the median and were mostly too high, most of all in the magnets Fe and FeSn, at 1.7 and 2.6 times the measured."}, "notes": ["BoltzTraP2 interpolated the bands from 1507 irreducible k-points. The sums over the Fermi surface are at 300 K, without spin–orbit coupling. The plasma frequency is Drude's, unscreened. All electrons are taken to have one mean free path λ, which isn't calculated. Correlations that make electrons heavier are left out."], "structure": {"cell": {"a": 9.748, "b": 4.313, "c": 5.02, "beta": 103.21}, "sites": [["La", "2a", 0, 0, 0], ["Ni", "4i", 0.2585, 0, 0.8759], ["In", "4i", 0.3436, 0, 0.4134]], "relaxed_in": "r²SCAN", "starting_structure": "a calculated one from the Alexandria database"}, "values": {"plasma_frequency_eV": 3.98, "rms_fermi_velocity_1e5_m_per_s": 4.78, "resistivity_times_mean_free_path_1e-16_ohm_m2": 15.7, "lowest_plasma_frequency_eV": 3.68, "highest_plasma_frequency_eV": 4.46, "resistivity_times_mean_free_path_along_best_axis_1e-16_ohm_m2": 13.4, "resistivity_times_mean_free_path_along_worst_axis_1e-16_ohm_m2": 18.4}, "ground_state": {"method": "r²SCAN", "program": "dft", "energy_above_hull_meV_per_atom": 0, "magnetic_order": "none"}, "notes_on_the_results": {"notes": ["The plasma frequency is 4.46 eV at 9° from c, 3.74 at 9° from the normal to the bc plane and 3.68 along b, with a root mean square of 3.98. On their own k-mesh, these sums have 0.54 states per eV and atom at the Fermi level.", "The resistivity times λ is 13.4 × 10⁻¹⁶ Ω m² at 5° from c, 16.0 along b and 18.4 at 5° from the normal to the bc plane, with a harmonic mean of 15.7."]}, "run_times": {"this_property": ["r²SCAN single point with band energies (5 atoms, 480 k-points, bands at 216 k-points): 24 s on 4 vCPUs (AMD EPYC).", "r²SCAN single point with band energies, 4 runs (5 atoms, 480 k-points): from 8 s (bands at 627 k-points) to 17 s (bands at 1,507 k-points) on 16 vCPUs (AMD EPYC), summing to 48 s.", "BoltzTraP2, band interpolation and Boltzmann transport, 3 runs (5 atoms, 4 bands): from 5 s (216 irreducible k-points) to 10 s (1,507 irreducible k-points) on 4 vCPUs (AMD EPYC), summing to 22 s.", "Together these used 16 vCPU-minutes."]}}